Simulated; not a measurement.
{"formula": "Rb8Br5Cl3", "space_group": "R-3m", "property": "band gap", "method": {"name": "HSE06, without phonons or spin–orbit coupling, but for the values that name the coupling", "program": "dft"}, "notes": ["The change that spin–orbit coupling makes to the gap is from HSE06 made self-consistent with it."], "values": {"band_gap_eV": 5.66, "gap_type": "direct", "valence_top_at": "Γ", "conduction_bottom_at": "Γ", "least_direct_gap_eV": 5.66, "band_gap_with_spin_orbit_eV": 5.5, "least_direct_gap_with_spin_orbit_eV": 5.5}, "structure": {"cell": {"a": 9.524, "c": 23.336}, "sites": [["Rb", "6c", 0, 0, 0.254], ["Rb", "18h", 0.1639, 0.8361, 0.5861], ["Br", "3a", 0, 0, 0], ["Br", "3b", 0, 0, 0.5], ["Br", "9d", 0.5, 0, 0.5], ["Cl", "9e", 0.5, 0, 0]], "relaxed_in": "r²SCAN+rVV10", "starting_structure": "a calculated one from the Alexandria database"}, "ground_state": {"method": "r²SCAN+rVV10", "program": "dft", "energy_above_hull_meV_per_atom": 8, "band_gap_eV": 4.97, "magnetic_order": "none"}, "notes_on_the_results": {"on_the_method": {"known_error": "In our tests on ten ionic halides to which it gave 4 to 6 eV, HSE06 was 1.1 to 2.6 eV narrower than the measured band gap."}}, "run_times": {"this_property": ["HSE06 single point (16 atoms, 2×2×2 k-mesh): 6 s on 16 vCPUs (AMD EPYC).", "r²SCAN+SOC single point with band energies (16 atoms, 2×2×2 k-mesh, with a search for the band edges over many further k-points): 9 s on 16 vCPUs (AMD EPYC).", "HSE06 single point with band energies (16 atoms, 9 k-points, bands at 3 k-points): 12 s on 16 vCPUs (AMD EPYC).", "HSE06+SOC single point (16 atoms, 9 k-points): 29 s on 16 vCPUs (AMD EPYC).", "r²SCAN single point, 2 runs (16 atoms): 10 s (16 k-points) and 13 s (4×4×4 k-mesh) on 4 vCPUs.", "r²SCAN single point with band energies (16 atoms, 16 k-points, bands at 32 k-points): 5 s on 16 vCPUs (AMD EPYC).", "r²SCAN single point with band energies (16 atoms, 16 k-points, bands at 5 k-points): 9 s on 4 vCPUs (AMD EPYC).", "Together these used 18 vCPU-minutes."]}}